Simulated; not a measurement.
{"subject": "Diffusion of one Ta adatom on monolayer 1T-PtS₂", "series": ["Adatoms on monolayer 1T-PtS₂, in which the adatom changes", "Ta adatoms on free-standing monolayers, in which the monolayer changes"], "substrate": "The cell has Pt₁₆S₃₂ and one adatom, in 14.09 × 14.09 Å at 60°, and is 18.0 Å high. The sheet is free-standing, with no atom held, and its unstrained r²SCAN+rVV10 lattice constant is 3.523 Å. The clean slab was relaxed in each semilocal method, also from one random shake, which found nothing lower by over 0.02 eV.", "method": {"r²SCAN+rVV10": "Plane-wave PAW in the DFT code, with a cutoff of 570 eV (the middle of a smooth one), 2 × 2 k-points centred on Γ, Gaussian smearing of 0.01 eV extrapolated to zero, and a dipole correction. Spin is collinear, with a free moment. Each site and saddle is converged to 0.03 eV/Å on DFT's own forces, and each saddle's DFT curvature along its path is negative or nearly zero, unless a doubt says otherwise. Forces had an SCF tolerance of 1e-6 eV an atom, which is looser than the default. Each energy had the default, and the program's search for lower electronic states.", "rev-vdW-DF2": "Converged in the same way at its own lattice constant (+0.8%), with a cutoff of 420 eV. Its points began at r²SCAN+rVV10's, and it had no search of its own for other sites or paths.", "PBEsol": "Converged in the same way at its own lattice constant (+0.3%), with a cutoff of 420 eV. Its points began at r²SCAN+rVV10's, and it had no search of its own for other sites or paths.", "HSE06+D3(BJ)": "Single points on r²SCAN+rVV10's structures, at 420 eV, with the search for lower electronic states. D3 has its published weights, under which its coefficients can jump along a path, so the barriers are HSE06's without it. Only each route's highest saddle was repeated.", "search": "The learned potential PET-MAD-S v1.6.0 and then PET-OMat-S v1.0.0, corrected to this case's 15 r²SCAN+rVV10 points, proposed the structures. From 8 unlike places it found 1 site and traced 6 paths between sites. Exchange with the surface's atoms isn't covered. Every energy here is DFT's, but which sites a saddle joins, and the stability of each point in other directions, rest on that corrected potential.", "left_out": "The energies have no zero-point or thermal part, and no spin–orbit coupling. The cell is neutral, and the surface has no defects but those named."}, "known_errors": ["Against 87 measured barriers on flat faces, mostly of metals, r²SCAN+rVV10's median error is 26% (0.08 eV), more often too high than too low, which misses our mark of 20%. Between cases that share an adatom or a substrate and differ by over 0.1 eV, it has the right order in 169 of 186 pairs, with a mean error of 47% of the mean difference. The measurements have errors too, and those of different laboratories sometimes differ severalfold. Only 9 of them aren't on metals (Ge(001), Si(001), TiO2(110), graphene), and there the median error is 31% (0.09 eV), or 26% in PBEsol.", "Against 26 measured adsorption energies of metal atoms, nearly all on metals, r²SCAN+rVV10's median error is 26% (0.53 eV; always guessing the measured median gives 15%), and it binds too strongly in 21. That misses our mark of 10%.", "A harder search from other starts, begun on another potential, was made for 10 random cases of this sort. It changed 1 of 8 barriers by over 0.03 eV (+0.03 eV), and 1 more had a value in only one of the searches. Rearranged structures are only met by chance, and it met one over 0.1 eV below the usual search's lowest in none of those cases. In one its lowest site was 0.4 eV (15%) higher.", "In 5 random cases on sheets, a wider cell changed barriers by a mean of 0.01 eV (2% of their mean size) and at most 0.02 eV, and adsorption energies by a mean of 0.03 eV (1% of their mean size) and at most 0.08 eV. In 1 case the larger cell gave no barrier."], "meanings": "An adsorption energy is from the clean slab and the free atom, and is negative where the atom binds. A barrier for hopping is the highest saddle on the lowest route that was found from the adatom's lowest site to a copy of it, less that site's energy. A structure counts as rearranged, and not as a site, if an atom of the slab has left its place, or if the adatom lies over 2 Å below where it would touch the slab from above (by covalent radii).", "doubts": ["Some of these results are doubtful; see the notes after them."], "energies_eV": {"adsorption energy": {"r²SCAN+rVV10": -5.486, "rev-vdW-DF2": -5.616, "PBEsol": -6.192, "HSE06+D3(BJ)": -5.488}, "adsorption energy in the rearranged structure": {"r²SCAN+rVV10": -7.975}}, "not_found": ["r²SCAN+rVV10 has no barrier for hopping in the easiest direction, as the paths that were tried lead down into a rearranged structure."], "agreement_between_methods": ["The adsorption energy spans 0.706 eV among these 4 methods, or 12% of their mean size.", "They agree on the sign of each energy that more than one of them gives."], "sites_and_saddles_in_r²SCAN+rVV10": {"lowest site": {"nearest_neighbours_A": "3 S at 2.37, 1 S at 2.44, 2 Pt at 2.66, 1 Pt at 2.68", "height_over_the_clean_slab's_outermost_atom_A": 0.31, "most_displaced_atom_of_the_slab": "S, by 0.85 Å", "adatom's_Bader_charge_e": 1.88, "adatom's_Hirshfeld_moment_muB": 0.39, "cell's_moment_muB": 1.0, "highest_filled_and_lowest_empty_level_at_the_sampled_k_points_from_the_vacuum_eV": {"r²SCAN+rVV10": [-5.08, -4.82], "HSE06+D3(BJ)": [-5.29, -4.57]}, "atoms_around_the_adatom_A": "Ta 0.00 0.00 0.00; S 2.04 -1.17 -0.27; S -0.54 2.29 0.28; S -2.26 -0.67 0.28; S -0.07 0.05 -2.44; Pt 0.18 -2.14 -1.58; Pt 1.94 0.92 -1.58; Pt -2.04 1.18 -1.28; S 0.13 -4.13 -0.38; S 3.64 1.96 -0.38"}, "rearranged structure": {"energy_over_the_lowest_site_eV": -2.489, "place": "beneath the surface", "nearest_neighbours_A": "2 S at 2.31, 1 S at 2.40, 1 Pt at 2.50, 1 S at 2.53", "height_over_the_clean_slab's_outermost_atom_A": -0.9, "most_displaced_atom_of_the_slab": "Pt, by 1.98 Å, with its neighbours 2 S at 2.24, 1 Ta at 2.50 Å", "adatom's_Bader_charge_e": 2.08, "adatom's_Hirshfeld_moment_muB": 0.0, "atoms_around_the_adatom_A": "Ta 0.00 0.00 0.00; S 1.90 0.59 1.17; S -1.90 0.59 1.17; S 0.00 1.75 -1.64; Pt 0.00 -1.22 -2.18; S 0.00 -2.39 0.84; Pt -1.76 2.60 -0.23; Pt 1.76 2.60 -0.23; S -2.19 -1.66 -1.94; S 2.19 -1.67 -1.94; Pt -3.56 -0.46 -0.37; Pt 3.56 -0.46 -0.37; S 0.00 3.63 1.04; Pt -1.80 -3.48 -0.40; Pt 1.80 -3.48 -0.40; S -3.52 1.62 -1.52; S 3.52 1.62 -1.52"}}, "clean_surface": {"band_edges_on_a_Γ_centred_3x3_mesh_from_the_vacuum_eV": {"r²SCAN+rVV10": [-6.68, -4.6], "HSE06+D3(BJ)": [-7.04, -4.33]}, "the_same_at_the_k_points_of_the_adatom's_runs,_which_can_miss_the_edges": {"r²SCAN+rVV10": [-6.68, -4.6], "HSE06+D3(BJ)": [-7.08, -4.33]}}, "free_atom": {"moment_muB": {"r²SCAN+rVV10": 3.0, "rev-vdW-DF2": 3.0, "PBEsol": 3.0, "HSE06+D3(BJ)": 3.0}}, "notes_on_the_results": {"doubts": ["The search met a structure in which the atom has gone beneath the surface, or displaced or reacted with its atoms, and which is 2.49 eV lower in r²SCAN+rVV10. So any barriers are those of a metastable adatom, and the barrier to that structure, which wasn't calculated, may be lower.", "In r²SCAN+rVV10 the rearranged structure has partly filled or nearly touching levels, so the energy and moment there may depend on the cell and the k-mesh, and no polaron was sought."]}, "run_times": ["r²SCAN+rVV10 scan of a sheet's lattice constant in the DFT code (3 atoms): 19 s on 8 vCPUs (AMD EPYC).", "r²SCAN+rVV10 relaxation of a clean slab (48 atoms): 124 s on 16 vCPUs (AMD EPYC).", "search for sites and paths on the learned potential PET-MAD-S v1.6.0 (49 atoms): 425 s on 8 vCPUs (AMD EPYC).", "r²SCAN+rVV10 single points that steer the search in the DFT code (49 atoms): 27 s on one H100.", "search for sites and paths on the learned potential PET-OMat-S v1.0.0, corrected to the DFT points so far, 2 runs (49 atoms): 2,073 to 6,564 s each on 8 vCPUs (AMD EPYC).", "r²SCAN+rVV10 points that settle a minimum, and its search for lower states, in the DFT code, 2 runs (49 atoms): 47 to 58 s each on one H100.", "r²SCAN+rVV10 single point of a clean slab, with the search for lower states, in the DFT code (48 atoms): 245 s on 16 vCPUs (AMD EPYC 9755).", "r²SCAN+rVV10 states of a free atom in the DFT code (1 atoms): 64 s on 8 vCPUs (AMD EPYC).", "r²SCAN+rVV10 single point of a clean slab, for its band edges, in the DFT code (48 atoms): 8 s on one H100.", "rev-vdW-DF2 scan of a sheet's lattice constant in the DFT code (3 atoms): 51 s on 8 vCPUs (Intel Xeon).", "rev-vdW-DF2 relaxation of a clean slab, 2 runs (48 atoms): 15 to 245 s each on 16 vCPUs (Intel Xeon).", "rev-vdW-DF2 single point of a clean slab, with the search for lower states, in the DFT code (48 atoms): 75 s on 16 vCPUs (AMD EPYC 9755).", "rev-vdW-DF2 states of a free atom in the DFT code (1 atoms): 31 s on 8 vCPUs (AMD EPYC).", "rev-vdW-DF2 points that settle a minimum, and its search for lower states, in the DFT code (49 atoms): 30 s on one H100.", "PBEsol scan of a sheet's lattice constant in the DFT code (3 atoms): 34 s on 8 vCPUs (Intel Xeon).", "PBEsol relaxation of a clean slab, 2 runs (48 atoms): 13 to 53 s each on 16 vCPUs (AMD EPYC, Intel Xeon).", "PBEsol single point of a clean slab, with the search for lower states, in the DFT code (48 atoms): 61 s on 16 vCPUs (AMD EPYC 9755).", "PBEsol states of a free atom in the DFT code (1 atoms): 16 s on 8 vCPUs (AMD EPYC).", "PBEsol points that settle a minimum, and its search for lower states, in the DFT code (49 atoms): 31 s on one H100.", "HSE06+D3(BJ) single point of a clean slab, with the search for lower states, in the DFT code (48 atoms): 33 s on one H100.", "HSE06+D3(BJ) states of a free atom in the DFT code (1 atoms): 51 s on 8 vCPUs (AMD EPYC).", "HSE06+D3(BJ) single point of a clean slab, for its band edges, in the DFT code (48 atoms): 9 s on one H100.", "HSE06+D3(BJ) single points, with the search for lower states, in the DFT code (49 atoms): 29 s on one H100."]}